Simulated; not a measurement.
{"material": "amorphous SiO₂/largely crystalline HfO₂ with an oxide layer of 75% Ti and 25% Ce", "family": "dipole layers between amorphous silica and largely crystalline hafnia", "design": {"dopant": "Ti", "codopant": "Ce", "share": 25}, "added_cations_1e14_per_cm2": {"Ce": 1.81, "Ti": 5.44}, "method": "Learned potentials made this structure. NEP89 quenched the two films, and PET-MAD relaxed them, and then, with every mass set to 25 u, melted the middle of the stack at 5000 K, held it at 3200 K for 4.5 ps, cooled it to 1400 K in 9 ps and then to 100 K, and relaxed it. r²SCAN at 500 eV (PAW, Γ point, dipole correction) then relaxed it for up to 12 steps, towards 0.12 eV/Å. Atoms tagged 0 stayed where the potentials put them, and those tagged 2 moved as one body. The undoped stacks' and crystalline oxides' values were calculated beforehand in the DFT code, with the same PAW files. A threshold shift is the vacuum step of a blank, which is the same stack with a layer of HfO₂, less this stack's.", "check_against_measurements": "This method missed its check: for six elements, differences between mean shifts were 0.32 V off, where 0.25 was allowed and predicting no change gives 0.44. That supports a large change's direction, and not its size. The other quantities are unchecked. No measured shift was compared for Ce. Measured with Ti alone, in other stacks: about +0.25 V for 1 nm of its oxide (Maeng et al., Applied Physics Letters 96, 082905, 2010).", "limits": "There is no silicon channel, gate metal or fixed charge, and the layer was put at the interface by hand. The potentials have no explicit long-range electrostatics. PET-MAD's energies favour large dipoles more than r²SCAN's do, so it probably exaggerates differences between layers. The slab's free faces can set its gap. The melt's height is fixed by an assumed volume for each oxide, which the added thickness mostly repeats.", "note": "This is one small glass. Its step scatters from glass to glass by 0.6 to 1.2 V, depending on the layer, so only the mean of many is a prediction. A state's shares are as the DFT code divides it among the atoms, and another division would give other shares.", "zero_of_the_shifts": "The blank only adds HfO₂ to HfO₂, which should shift nothing, yet its vacuum step lies 0.26 ± 0.05 V from that of the stack with no layer, for an unknown cause. So the zero of these shifts is unsure by about that much, and those from the blank were mostly more negative than the measured ones.", "threshold_shift_of_all_cells_V": {"mean": -0.278, "standard_error": 0.061, "cells": 122, "mean_from_the_stack_with_no_layer": -0.015}, "r2SCAN": {"vacuum_step_hafnia_less_silica_eV": -0.612, "slab_gap_eV": 1.117, "highest_filled_state_shares": {"O": 0.96, "Si": 0.0, "Hf": 0.04, "Ce": 0.0, "Ti": 0.0}, "lowest_empty_state_shares": {"O": 0.04, "Si": 0.0, "Hf": 0.0, "Ce": 0.95, "Ti": 0.01}, "threshold_shift_V": -1.179, "largest_force_left_eV_per_angstrom": 0.11, "dopants": {"Ce": {"effective_coordination_number": 5.0, "oxygen_bond_angstrom": 2.231, "share_of_its_oxygens_on_Si": 0.27, "share_of_its_oxygens_on_Hf": 0.36}, "Ti": {"effective_coordination_number": 4.39, "oxygen_bond_angstrom": 1.86, "share_of_its_oxygens_on_Si": 0.32, "share_of_its_oxygens_on_Hf": 0.55}}, "Si_O_Si_bridges": 43, "oxygens_on_one_Si": 10, "O_O_bonds": 0}, "structure_from_the_learned_potentials": {"cell_angstrom": [10.5, 10.5, 29.0], "elements": "O O Si O Si O Si O O O O Si O Si O O Si O O O O O O Si O O O O Si O O O Si Si Si O O Si O O Si O Si O O Si Si O O Si O Si Si O Si Si O O O O O O O O O O O Si O O Si Si Hf O O Hf O Hf Hf O O O O O O Hf O Hf O O O O O Hf Hf O Hf Hf O O Hf Hf O O Hf Hf Hf O O Hf O Hf O O O O O O Hf Hf O O O Hf O Hf O O O O O O O O O O O O Hf O O O Hf Hf O O Ce O O O O O O O Ti O O Ti Ti O Ti Ti O O Ti O O Ce", "tags": "111000110001001010101111110011110111101001001100010100001011100110110101222222112212222211212222122111211211212111222212121211211121111121121121111111111111111111111111", "positions_angstrom": [[7.032, 5.593, 10.437], [2.33, 5.144, 12.235], [0.099, 7.772, 11.173], [10.055, 2.446, 8.943], [4.059, 4.326, 5.993], [10.076, 6.903, 7.785], [3.721, 5.412, 11.44], [8.36, 0.378, 12.842], [9.13, 8.247, 5.906], [6.52, 6.773, 7.748], [8.006, 0.011, 5.838], [5.494, 0.183, 11.137], [5.602, 4.932, 5.927], [1.937, 6.441, 5.685], [0.948, 7.617, 9.778], [5.473, 0.71, 6.576], [5.474, 7.894, 11.504], [7.048, 4.171, 7.98], [1.229, 4.448, 8.864], [9.766, 10.467, 7.691], [9.194, 0.716, 10.276], [5.474, 1.54, 12.026], [4.585, 0.534, 9.861], [3.205, 1.348, 9.475], [3.4, 5.555, 9.859], [9.502, 6.565, 11.439], [3.003, 5.303, 5.147], [2.064, 6.485, 7.31], [8.487, 10.268, 11.365], [8.148, 7.775, 9.641], [1.968, 2.588, 12.946], [4.405, 6.782, 11.966], [3.913, 1.186, 6.42], [7.979, 6.811, 10.955], [7.506, 4.297, 9.562], [6.922, 3.114, 10.536], [1.149, 7.836, 12.387], [9.46, 9.825, 6.201], [6.305, 1.076, 14.82], [7.665, 1.368, 8.033], [1.809, 9.397, 5.942], [5.549, 7.984, 9.871], [6.841, 5.403, 6.924], [6.835, 9.361, 7.952], [6.989, 10.182, 10.734], [10.48, 3.793, 9.643], [6.793, 7.977, 8.807], [0.389, 10.054, 5.417], [3.007, 0.001, 5.71], [5.895, 3.111, 11.84], [3.948, 2.685, 5.701], [2.862, 4.349, 8.917], [1.074, 7.456, 8.146], [0.328, 6.162, 5.38], [9.141, 1.09, 8.707], [9.542, 6.713, 6.258], [4.688, 4.14, 11.619], [3.537, 4.511, 7.474], [3.274, 2.973, 9.68], [4.036, 9.622, 16.864], [9.096, 4.614, 9.547], [3.166, 1.264, 7.865], [1.465, 8.93, 7.505], [0.375, 3.573, 11.192], [5.019, 9.38, 12.038], [2.218, 7.992, 5.18], [9.653, 9.108, 11.394], [9.66, 6.5, 16.227], [8.254, 5.712, 6.145], [1.988, 0.775, 10.35], [6.946, 0.243, 7.082], [1.264, 3.958, 12.507], [9.906, 8.882, 23.416], [2.902, 2.385, 21.847], [8.151, 4.789, 23.842], [8.154, 0.974, 22.327], [9.9, 2.387, 21.844], [4.653, 0.974, 22.33], [4.762, 5.105, 18.293], [0.69, 9.034, 16.624], [2.902, 7.632, 21.83], [1.154, 10.026, 23.848], [5.651, 8.523, 14.996], [8.157, 10.031, 23.848], [9.904, 5.105, 22.028], [6.404, 8.883, 23.42], [6.402, 10.359, 22.038], [1.155, 6.22, 22.31], [7.533, 2.14, 17.788], [2.412, 9.115, 18.843], [4.65, 10.03, 23.853], [8.622, 0.018, 16.028], [9.909, 7.633, 21.828], [2.904, 3.638, 23.428], [6.403, 3.641, 23.424], [8.152, 2.345, 23.799], [2.669, 2.735, 19.789], [9.902, 3.639, 23.426], [9.905, 10.359, 22.032], [10.094, 6.612, 17.788], [4.117, 10.384, 18.776], [7.766, 3.944, 17.258], [4.655, 2.343, 23.804], [4.457, 3.629, 19.726], [6.723, 7.843, 19.582], [1.154, 0.974, 22.326], [10.047, 2.239, 19.638], [1.283, 6.458, 20.184], [1.154, 7.584, 23.786], [10.035, 5.667, 19.508], [1.154, 4.783, 23.844], [2.499, 8.322, 16.917], [6.112, 6.645, 17.744], [4.847, 8.753, 19.719], [6.404, 5.106, 22.022], [8.156, 7.59, 23.781], [6.399, 2.385, 21.843], [2.906, 5.103, 22.03], [3.05, 7.468, 19.791], [8.154, 6.223, 22.308], [0.338, 6.813, 15.171], [4.655, 4.787, 23.844], [8.214, 6.382, 20.121], [2.903, 8.881, 23.418], [4.159, 2.475, 15.231], [7.969, 0.139, 18.216], [1.149, 2.34, 23.801], [4.652, 6.228, 20.103], [0.317, 9.798, 14.16], [6.951, 8.977, 17.576], [6.406, 7.636, 21.829], [10.059, 1.662, 14.449], [1.214, 1.263, 20.244], [7.962, 9.318, 19.756], [2.763, 8.309, 14.879], [6.423, 3.531, 13.312], [4.657, 7.59, 23.781], [3.219, 6.697, 17.884], [6.206, 2.368, 19.661], [2.904, 10.358, 22.034], [6.576, 4.242, 18.872], [4.449, 1.225, 20.292], [4.654, 6.222, 22.309], [0.296, 0.388, 16.119], [5.942, 4.251, 16.31], [9.982, 0.937, 18.042], [4.25, 10.234, 14.697], [5.953, 0.653, 18.492], [3.268, 3.998, 17.423], [8.139, 1.469, 20.134], [0.977, 3.812, 19.72], [9.236, 3.97, 18.755], [2.924, 1.551, 18.116], [8.089, 2.856, 15.319], [8.166, 1.011, 14.612], [2.223, 0.762, 15.711], [0.201, 4.376, 13.666], [5.919, 2.947, 14.98], [6.623, 7.793, 16.312], [6.997, 7.549, 12.032], [10.079, 3.438, 15.066], [2.735, 2.522, 16.488], [8.297, 7.256, 15.812], [9.27, 4.894, 16.085], [1.075, 8.192, 14.2], [0.878, 2.954, 16.251], [2.892, 10.465, 13.07], [1.171, 0.705, 12.39]]}, "structure_after_r2SCAN": {"cell_angstrom": [10.5, 10.5, 29.0], "elements": "O O Si O Si O Si O O O O Si O Si O O Si O O O O O O Si O O O O Si O O O Si Si Si O O Si O O Si O Si O O Si Si O O Si O Si Si O Si Si O O O O O O O O O O O Si O O Si Si Hf O O Hf O Hf Hf O O O O O O Hf O Hf O O O O O Hf Hf O Hf Hf O O Hf Hf O O Hf Hf Hf O O Hf O Hf O O O O O O Hf Hf O O O Hf O Hf O O O O O O O O O O O O Hf O O O Hf Hf O O Ce O O O O O O O Ti O O Ti Ti O Ti Ti O O Ti O O Ce", "tags": "111000110001001010101111110011110111101001001100010100001011100110110101222222112212222211212222122111211211212111222212121211211121111121121121111111111111111111111111", "positions_angstrom": [[7.113, 5.585, 10.426], [2.469, 5.129, 12.16], [0.213, 7.746, 11.187], [10.055, 2.446, 8.943], [4.059, 4.326, 5.993], [10.076, 6.903, 7.785], [3.889, 5.381, 11.429], [8.644, 0.402, 12.836], [9.13, 8.247, 5.906], [6.52, 6.773, 7.748], [8.006, 0.011, 5.838], [5.609, 0.184, 11.156], [5.602, 4.932, 5.927], [1.937, 6.441, 5.685], [1.015, 7.59, 9.769], [5.473, 0.71, 6.576], [5.575, 7.885, 11.519], [7.048, 4.171, 7.98], [1.319, 4.417, 8.908], [9.766, 10.467, 7.691], [9.272, 0.671, 10.244], [5.623, 1.526, 12.072], [4.699, 0.546, 9.878], [3.298, 1.33, 9.477], [3.586, 5.517, 9.844], [9.592, 6.562, 11.42], [3.003, 5.303, 5.147], [2.064, 6.485, 7.31], [8.634, 10.249, 11.377], [8.174, 7.778, 9.613], [2.194, 2.575, 12.841], [4.529, 6.759, 11.991], [3.913, 1.186, 6.42], [8.07, 6.805, 10.926], [7.58, 4.296, 9.541], [7.037, 3.087, 10.504], [1.33, 7.806, 12.34], [9.46, 9.825, 6.201], [6.718, 1.083, 14.866], [7.665, 1.368, 8.033], [1.809, 9.397, 5.942], [5.579, 7.996, 9.89], [6.841, 5.403, 6.924], [6.835, 9.361, 7.952], [7.11, 10.168, 10.805], [10.536, 3.776, 9.647], [6.793, 7.977, 8.807], [0.389, 10.054, 5.417], [3.007, 0.001, 5.71], [6.076, 3.095, 11.852], [3.948, 2.685, 5.701], [2.949, 4.327, 8.944], [1.074, 7.456, 8.146], [0.328, 6.162, 5.38], [9.141, 1.09, 8.707], [9.542, 6.713, 6.258], [4.85, 4.114, 11.68], [3.537, 4.511, 7.474], [3.393, 2.952, 9.688], [4.53, 9.668, 16.794], [9.169, 4.628, 9.514], [3.166, 1.264, 7.865], [1.465, 8.93, 7.505], [0.445, 3.557, 11.195], [5.14, 9.374, 12.06], [2.218, 7.992, 5.18], [9.786, 9.083, 11.401], [10.126, 6.498, 16.189], [8.254, 5.712, 6.145], [2.096, 0.736, 10.347], [6.946, 0.243, 7.082], [1.436, 3.925, 12.442], [10.44, 8.943, 23.358], [3.437, 2.446, 21.789], [8.686, 4.85, 23.784], [8.689, 1.036, 22.269], [10.435, 2.448, 21.786], [5.188, 1.036, 22.272], [5.238, 5.133, 18.196], [1.165, 9.041, 16.646], [3.437, 7.693, 21.772], [1.688, 10.088, 23.79], [6.125, 8.612, 14.947], [8.692, 10.092, 23.79], [10.439, 5.166, 21.97], [6.939, 8.944, 23.362], [6.937, 10.42, 21.98], [1.69, 6.281, 22.252], [8.048, 2.171, 17.776], [2.946, 9.147, 18.796], [5.185, 10.091, 23.795], [9.068, 0.023, 16.03], [10.444, 7.694, 21.77], [3.439, 3.699, 23.37], [6.938, 3.702, 23.366], [8.686, 2.406, 23.742], [3.168, 2.76, 19.743], [10.437, 3.7, 23.368], [10.44, 10.42, 21.974], [10.531, 6.629, 17.749], [4.641, 10.416, 18.72], [8.242, 3.97, 17.263], [5.19, 2.404, 23.746], [4.946, 3.648, 19.584], [7.242, 7.849, 19.524], [1.688, 1.035, 22.268], [10.55, 2.278, 19.596], [1.812, 6.505, 20.119], [1.688, 7.645, 23.728], [10.555, 5.697, 19.481], [1.689, 4.844, 23.786], [2.985, 8.362, 16.881], [6.616, 6.647, 17.639], [5.374, 8.779, 19.646], [6.938, 5.167, 21.964], [8.691, 7.651, 23.724], [6.934, 2.446, 21.785], [3.44, 5.164, 21.972], [3.58, 7.502, 19.742], [8.689, 6.284, 22.25], [0.848, 6.788, 15.17], [5.19, 4.848, 23.786], [8.731, 6.423, 20.065], [3.438, 8.942, 23.36], [4.578, 2.458, 15.156], [8.474, 0.14, 18.216], [1.684, 2.401, 23.743], [5.177, 6.255, 20.026], [0.653, 9.727, 14.185], [7.477, 8.97, 17.536], [6.94, 7.697, 21.772], [10.471, 1.616, 14.408], [1.734, 1.305, 20.176], [8.481, 9.315, 19.732], [3.21, 8.325, 14.831], [6.748, 3.52, 13.256], [5.192, 7.65, 23.724], [3.726, 6.733, 17.814], [6.723, 2.406, 19.61], [3.438, 10.418, 21.976], [7.074, 4.296, 18.847], [4.963, 1.268, 20.224], [5.189, 6.283, 22.251], [0.736, 0.378, 16.115], [6.391, 4.22, 16.3], [10.48, 0.95, 18.012], [4.648, 10.265, 14.631], [6.484, 0.658, 18.458], [3.728, 4.044, 17.281], [8.655, 1.486, 20.09], [1.497, 3.852, 19.646], [9.724, 4.006, 18.747], [3.447, 1.588, 18.043], [8.529, 2.851, 15.283], [8.573, 1.005, 14.626], [2.653, 0.747, 15.658], [0.453, 4.372, 13.65], [6.325, 2.95, 14.96], [7.115, 7.828, 16.25], [7.1, 7.538, 12.018], [10.462, 3.399, 15.063], [3.17, 2.544, 16.438], [8.792, 7.285, 15.727], [9.714, 4.904, 16.06], [1.506, 8.164, 14.156], [1.283, 2.907, 16.228], [3.11, 10.435, 13.078], [1.373, 0.65, 12.435]]}, "run_times": ["melt and quench of 2 cells with the learned potential PET-MAD, 64 runs (168 atoms): 2,931 to 5,860 s each on 4 vCPUs (AMD EPYC).", "r²SCAN relaxation, 128 runs (168 atoms): 215 to 11,271 s each on 16 vCPUs (AMD EPYC, Intel Xeon).", "HSE06 single point, 4 runs (168 atoms): 455 to 694 s each on 16 vCPUs (AMD EPYC)."]}